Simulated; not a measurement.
{"formula": "Ba2NpMoO6", "space_group": "I4/m", "property": "relaxed structure and formation energy", "method": {"name": "r²SCAN+U (U = 2.7 eV on Mo)", "program": "dft", "known_error": "On oxides and halides with a U in our tests, it missed measured formation enthalpies by 0.03 eV per atom and volumes by 1% on average."}, "notes": ["A learned potential took the relaxation's first steps, and DFT finished it. No distortion of lower symmetry was looked for, except any that an order of spins or orbitals brings, so the crystal may be unstable against one.", "The values with spin–orbit coupling rest on a further run, with no atom moved and the spins started along c. All the others leave it out. With Pa to Cm we haven't tested the coupling's effect on the formation energy against measurement, and it can differ much between functionals and between programs.", "The hull is built from a list of measured and predicted phases of these elements, in the same method. Most of those were relaxed by a learned potential and then loosely by DFT, which in a few left the potential's cell as it was.", "The energies of the metals with a U, and of O₂, F₂ and Cl₂, each have a shift that is fitted to measured formation enthalpies.", "A label such as O1 counts that element's sites, in the structure's order.", "The formation energy is relative to bcc Ba, α-Np, Mo's fitted energy and O₂'s fitted energy.", "Our list of phases has no other structure of this formula, so none was compared.", "A partly filled 5f shell has several states in r²SCAN, and a calculation can end in one that is up to 0.1 eV per atom above the lowest, with another gap and another ranking of the magnetic orders.", "The moments on neptunium are the spins alone, without the orbital moment, which opposes the spin and is usually as large or larger. The real moments on neptunium, and their order, may be quite different, or they may vanish.", "Neptunium has no stable isotope, so this crystal is radioactive.", "Its gap is called direct or indirect in the zone of the magnetic cell, which is twice as large as the crystal's primitive cell and folds its bands. r²SCAN puts the filled 5f levels of neptunium too high and the empty ones too low, so the real gap may be much wider than r²SCAN's, as it was by 1.5 to 2 eV in our tests of three dioxides.", "r²SCAN+U can choose the wrong magnetic order, or give one to a crystal that really has none."], "caution": "Some of these results are doubtful; see the notes after them.", "structure": {"cell": {"a": 5.953, "c": 8.603}, "sites": [["Ba", "4d", 0, 0.5, 0.25], ["Np", "2a", 0, 0, 0], ["Mo", "2b", 0, 0, 0.5], ["O", "4e", 0, 0, 0.2539], ["O", "8h", 0.2215, 0.2783, 0]], "relaxed_in": "r²SCAN+U (U = 2.7 eV on Mo)", "before_relaxation": {"source": "a calculated one, made by putting other elements into a structure from the Materials Project or the Crystallography Open Database and relaxing it with the learned potential PET-OMat", "space_group": "I4/m", "cell": {"a": 6.038, "c": 8.604}, "sites": [["Ba", "4d", 0, 0.5, 0.25], ["Np", "2a", 0, 0, 0], ["Mo", "2b", 0, 0, 0.5], ["O", "4e", 0, 0, 0.2499], ["O", "8h", 0.2256, 0.2734, 0]]}}, "values": {"formation_energy_eV_per_atom": -3.086, "energy_above_hull_meV_per_atom": 0, "band_gap_eV": 0.94, "gap_is_direct": false, "least_direct_gap_eV": 1.06, "density_g_per_cm3": 7.67, "volume_Å3_per_atom": 15.24, "magnetic_order": "antiferromagnetic", "kind_of_order_is_decided_in_this_method": true, "net_moment_μB_per_formula_unit": 0.0, "formation_energy_with_spin_orbit_eV_per_atom": -3.103, "band_gap_with_spin_orbit_eV": 0.86, "dimensions_of_bonding": 3, "is_polar": false, "nearest_neighbours_Å": {"Mo–O": 2.12, "Np–O": 2.12, "Ba–O": 2.85}, "neighbours": {"Ba": "12 O (4 at 2.85, 4 at 2.98 and 4 at 3.18 Å) [BaO₁₂ cuboctahedron]", "Np": "6 O (4 at 2.12 and 2 at 2.18 Å) [NpO₆ octahedron]", "Mo": "6 O at 2.12 Å [MoO₆ octahedron]", "O1": "1 Mo at 2.12 Å, 1 Np at 2.18 Å and 4 Ba at 2.98 Å", "O2": "1 Np at 2.12 Å, 1 Mo at 2.12 Å and 4 Ba (2 at 2.85 and 2 at 3.18 Å)"}, "shortest_distances_of_other_pairs_Å": {"Ba–Np": 3.67, "Ba–Mo": 3.67}, "lowest_mixture_of_other_formulas": [{"formula": "BaNpO3", "space_group": "Pnma", "share_of_atoms": 0.5, "formation_energy_eV_per_atom": -3.522, "structure_is_by_analogy": true}, {"formula": "BaMoO3", "space_group": "P4/mmm", "share_of_atoms": 0.5, "formation_energy_eV_per_atom": -2.641, "structure_is_by_analogy": true}], "energy_above_that_mixture_meV_per_atom": -4}, "notes_on_the_results": {"notes": ["Through its 12 O, Ba shares faces with 6 Ba, 4 Np and 4 Mo, and corners with 12 Ba. Through its 6 O, Np shares faces with 8 Ba, and corners with 6 Mo. Through its 6 O, Mo shares faces with 8 Ba, and corners with 6 Np.", "In its magnetic order, a distortion strains the crystal by up to 0.4%, which is averaged out in the structure that is given.", "Occupations of the d shells' natural orbitals, out of 1 for each spin, with U = 2.7 eV on Mo: Mo, majority 0.97, 0.96, 0.95, 0.31, 0.30 and minority 0.27, 0.26, 0.13, 0.12 × 2."]}, "run_times": {"relaxation_and_ground_state": ["r²SCAN+U single point, 15 runs: from 21 s (10 atoms, 6×6×6 k-mesh, light settings) to 2.5 min (20 atoms, 144 k-points, spin-polarised) on 4 vCPUs, summing to 14 min.", "r²SCAN+U single point, 21 runs (spin-polarised): from 10 s (20 atoms, 100 k-points, light settings) to 24 min (20 atoms, 108 k-points, light settings) on 16 vCPUs, summing to 54 min.", "r²SCAN+U search for the lowest filling of the orbitals (10 atoms, 16 k-points, spin-polarised, light settings): 97 s on 4 vCPUs (Intel Xeon 6975P-C).", "r²SCAN+U relaxation, 3 runs (spin-polarised): from 2.2 min (10 atoms, 5×5×5 k-mesh, 8 steps) to 5.0 min (10 atoms, 245 k-points, 7 steps) on 4 vCPUs, summing to 12 min.", "r²SCAN+U relaxation, 8 runs (spin-polarised): from 99 s (10 atoms, 5×5×5 k-mesh, 13 steps) to 15 min (20 atoms, 75 k-points, 10 steps) on 16 vCPUs, summing to 43 min.", "r²SCAN+U single point with band energies (20 atoms, 144 k-points, bands at 151 k-points, spin-polarised): 13 s on one H100 GPU.", "r²SCAN+U single point with band energies, 2 runs (20 atoms, 144 k-points, spin-polarised): 30 s (bands at 15 k-points) and 37 s (bands at 47 k-points) on 16 vCPUs (AMD EPYC).", "r²SCAN+U single point with band energies (20 atoms, 36 k-points, bands at 13 k-points, spin-polarised): 85 s on 4 vCPUs (Intel Xeon 6975P-C).", "r²SCAN+U+SOC single point with band energies (20 atoms, 36 k-points, bands at 13 k-points): 8.5 min on 4 vCPUs (Intel Xeon Platinum 8375C).", "Together these used 28 vCPU-hours and 13 s of an H100."]}}